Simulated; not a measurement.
{"formula": "YRh4Bi", "space_group": "F-43m", "property": "electric field gradients and quadrupole couplings", "method": {"name": "r²SCAN", "program": "dft", "known_error": "In our tests on 74 crystals, 83 quadrupole couplings of various elements lay typically 10% from the measured ones, and within 25% four times in five, though small ones can be far off."}, "notes": ["The gradients are for atoms at rest. Vzz is the tensor's principal value of largest size.", "Spin–orbit coupling is left out, which can move the gradients at and beside Bi. In our tests it moved some heavy elements' by next to nothing, and Bi's in Bi₂Se₃ by over half."], "structure": {"cell": {"a": 7.498}, "sites": [["Y", "4a", 0, 0, 0], ["Rh", "16e", 0.6243, 0.6243, 0.6243], ["Bi", "4c", 0.25, 0.25, 0.25]], "relaxed_in": "r²SCAN", "starting_structure": "a calculated one from the Alexandria database"}, "values": {"sites": {"Y": {"Vzz_1e21_V_per_m2": 0.0}, "Rh": {"Vzz_1e21_V_per_m2": -4.5, "asymmetry": 0.0, "Vzz_axis": "along ⟨111⟩"}, "Bi": {"Vzz_1e21_V_per_m2": 0.0}}}, "ground_state": {"method": "r²SCAN", "program": "dft", "energy_above_hull_meV_per_atom": 76, "magnetic_order": "none"}, "notes_on_the_results": {"notes": ["Among the atoms of Rh, Vzz lies along 4 different directions.", "By Löwdin's projections, Rh's d orbitals hold 8.35 electrons, and dxy + dx²−y² − (dxz + dyz)/2 − dz² is +0.21, with z along the axis of Vzz. These counts move charge from anions to cations, so they compare only between sites with like neighbours, and to about 0.03 electron. A positive imbalance makes Vzz more positive, but uneven p orbitals, which aren't counted, often outweigh it."]}, "run_times": {"this_property": ["r²SCAN single point with electric field gradients, 2 runs (6 atoms): 13 s (12×12×12 k-mesh) and 22 s (16×16×16 k-mesh) on 4 vCPUs (AMD EPYC).", "r²SCAN single point (6 atoms, 1,024 k-points): 10 s on 4 vCPUs (AMD EPYC).", "Together these used 3.0 vCPU-minutes."]}}